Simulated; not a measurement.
{"formula": "BaIrIn4", "space_group": "Pmma", "property": "optical response and colour of a metal", "method": {"name": "r²SCAN", "program": "dft", "known_error": "In our tests on 21 metals, its reflectance near 633 nm missed the measured one by 4 percentage points in the median, but by 19 to 28 in copper, TiN and AuAl₂, and in an earlier test by 38 in VN."}, "notes": ["The spectrum is that of independent particles, without local fields or spin–orbit coupling. The free electrons' damping isn't calculated, but taken as 0.1 eV. The transitions between bands are smeared by 0.1 eV, and their lifetimes, which would smooth peaks and dips, are left out.", "A reflectance is a flat surface's at normal incidence, and the colour is that of its mirror reflection in daylight. They and ε are means over polarisations. The film is free-standing and has that mean ε, and the sunlight is AM1.5G. The sphere is far smaller than the wavelength, and a value for a range is a mean over photon energy.", "The lowest plasmon is taken as the first energy at which ε₁ rises through zero with an ε₂ under 2, or under 5 if that zero is sharp. The strongest peak of energy loss can lie far higher. Over 8 eV ε₁ often grazes zero, so the plasmon can be many eV wide, and another zero could have counted. Its energy hasn't been tested against measurement."], "structure": {"cell": {"a": 8.701, "b": 4.41, "c": 8.017}, "sites": [["Ba", "2e", 0.25, 0, 0.3947], ["Ir", "2e", 0.25, 0, 0.819], ["In", "2a", 0, 0, 0], ["In", "2f", 0.25, 0.5, 0.056], ["In", "4j", 0.0696, 0.5, 0.7045]], "relaxed_in": "r²SCAN", "starting_structure": "a measured one from the Crystallography Open Database"}, "values": {"unscreened_plasma_energy_of_free_electrons_eV": 3.34, "least_unscreened_plasma_energy_over_polarisations_eV": 2.76, "polarisation_of_plasmon_and_onset": "along b", "lowest_plasmon_eV": 11.76, "interband_onset_eV": null, "reflectance_percent": {"450 nm": 55, "550 nm": 59, "633 nm": 61, "650 nm": 61}, "permittivity_at_633_nm": {"ε1": -4.5, "ε2": 29}, "interband_ε2": {"0.5 eV": 20, "0.75 eV": 19, "1 eV": 22, "1.25 eV": 29, "1.5 eV": 36, "2 eV": 27, "3 eV": 13, "5 eV": 6.8}, "plasmonic_quality_−ε1/ε2_at_633_nm": 0.16, "colour_CIELAB": {"L*": 81, "a*": 0, "b*": 4, "C*": 4}, "sunlight_absorbed_by_an_opaque_piece_percent": 43, "daylight_through_a_10_nm_film_percent": 20, "width_of_hyperbolic_range_eV": 0.0, "absorption_of_a_small_sphere_in_water_um2_per_um3": {"400 to 700 nm": 15, "700 to 1350 nm": 3.7}, "mean_interband_ε2_from_800_to_2500_nm": 25}, "ground_state": {"method": "r²SCAN", "program": "dft", "energy_above_hull_meV_per_atom": 2, "magnetic_order": "none"}, "notes_on_the_results": {"notes": ["The free electrons' plasma energy is 3.34 eV (3.1 along a, 4.0 along b and 2.8 along c). The plasmon is given for light polarised along b, where the crystal conducts best. That polarisation's ε₁ first rises through zero at 0.82 eV, but with an ε₂ of 25 that is too damped to count as a plasmon. The lowest zero that is sharp, or has little loss, is the plasmon at 11.76 eV.", "Up to 8 eV, the mean ε₂ of the transitions between bands has a local peak of 36 at 1.6 eV. For light polarised along b, the ε₂ of the transitions between bands is already over 1 at 0.3 eV, the lowest energy that is looked at, so no onset is given. A clear window, in which it stays under 1 just above the plasmon, is looked for only where the plasmon lies under 5 eV.", "At 633 nm, by axis, ε is −5.0 + 36i along a, 1.7 + 20i along b and −10 + 30i along c. Depending on the polarisation, it reflects 65% along a, 52% along b and 67% along c, a contrast of 14 points by the unrounded values.", "The absorption of a small sphere of it in water has no strong, clear peak between 0.5 and 5 eV, but rises to 79 μm² per μm³ by 5 eV. The sphere's plasmon needs ε₁ near −3.5 and a small ε₂.", "From 1.69 eV to 2.41 eV, ε₁ is negative for one polarisation and positive for another, and that is the widest of several such stretches. But to count as hyperbolic it has to be larger in size than ε₂ in both, and no such range is 0.05 eV wide. Within that stretch it comes nearest at 2.12 eV, where ε is −9.3 + 26i along a, 3.4 + 19i along b and −10 + 21i along c."]}, "run_times": {"this_property": ["r²SCAN single point with independent-particle optics (12 atoms, 192 k-points, 105 empty bands): 67 min on 4 vCPUs (AMD EPYC)."]}}